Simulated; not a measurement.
{"formula": "YAuZn", "space_group": "P6_3/mmc", "property": "electric field gradients and quadrupole couplings", "method": {"name": "r²SCAN", "program": "dft", "known_error": "These runs use's own PAW data, which differ from the ground state's."}, "notes": ["The gradients are for atoms at rest. Vzz is the tensor's principal value of largest size. A coupling is the size of eQVzz/h, for the isotope's tabulated quadrupole moment Q (Stone, IAEA, INDC(NDS)-0833, 2021).", "Spin–orbit coupling is left out, which can move the gradients at and beside Au. In our tests it moved some heavy elements' by next to nothing, and Bi's in Bi₂Se₃ by over half."], "caution": "Some of these results are doubtful; see the notes after them.", "values": {"sites": {"Y": {"Vzz_1e21_V_per_m2": -1.82, "asymmetry": 0.0}, "Au": {"Vzz_1e21_V_per_m2": 43.3, "asymmetry": 0.0, "Vzz_axis": "along c", "isotope": "197Au", "quadrupole_coupling_size_MHz": 573, "highest_NQR_line_MHz": 286}, "Zn": {"Vzz_1e21_V_per_m2": 11.5, "asymmetry": 0.0, "isotope": "67Zn", "quadrupole_coupling_size_MHz": 33.8, "highest_NQR_line_MHz": 10.1}}}, "structure": {"cell": {"a": 4.518, "c": 6.974}, "sites": [["Y", "2a", 0, 0, 0], ["Au", "2c", "1/3", "2/3", 0.25], ["Zn", "2d", "1/3", "2/3", 0.75]], "relaxed_in": "r²SCAN", "starting_structure": "a calculated one from the Alexandria database"}, "ground_state": {"method": "r²SCAN", "program": "dft", "energy_above_hull_meV_per_atom": 10, "magnetic_order": "none"}, "notes_on_the_results": {"notes": ["By Löwdin's projections in the DFT code, Au's d orbitals hold 9.64 electrons, and dxy + dx²−y² − (dxz + dyz)/2 − dz² is −0.03, with z along the axis of Vzz. These counts move charge from anions to cations, so they compare only between sites with like neighbours, and to about 0.03 electron. A positive imbalance makes Vzz more positive, but uneven p orbitals, which aren't counted, often outweigh it.", "The gradient at Au is less sure than the known error says. Those of linear gold(I) were 11 to 38% too small, and those of square-planar gold(III) up to 1.9 mm/s off, most of all where the measured one is near zero.", "At Y and Zn, a coarser mesh of k-points may change the gradient by up to a quarter, or by 0.04 × 10²¹ V/m² where it is small.", "The remaining notes are on the crystal's structure and ground state.", "The crystal lies 10 meV per atom above another structure of this formula, one built by analogy with a form of CeAuZn, in space group Pnma."]}, "run_times": {"this_property": ["r²SCAN single point with electric field gradients (6 atoms, 3,888 k-points): 59 s on 4 vCPUs (Intel Xeon).", "r²SCAN single point with electric field gradients on a coarser k-mesh as a check (6 atoms, 1,764 k-points): 22 s on 4 vCPUs (Intel Xeon).", "r²SCAN single point (6 atoms, 847 k-points): 12 s on 4 vCPUs (Intel Xeon).", "Together these used 6.2 vCPU-minutes."]}}